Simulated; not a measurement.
{"formula": "(HCl)(Cl2)", "space_group": "P-1", "property": "relaxed structure and formation energy", "method": {"name": "r²SCAN+rVV10", "program": "dft", "known_error": "On molecular and organic crystals with hydrogen in our tests, none with a Hubbard U, it put 14 formation energies 0.1 eV per atom below their measured enthalpies, and made volumes 5% too small, on average. Its competing phases and elements may have used any of our builds. Put on one zero, their energies agreed within 0.13 meV per atom in nine of ten, but about one magnetic run in fifty ended in another state."}, "notes": ["The hull is built from a list of measured and predicted phases of these elements, in the same method. Most of those were relaxed by a learned potential and then loosely by DFT, which in a few left the potential's cell as it was.", "The formation energy leaves out zero-point energy, which matters with so much hydrogen.", "The cohesive energy is relative to free atoms, and not to free molecules.", "A label such as Cl1 counts that element's sites, in the structure's order.", "The formation energy is relative to H₂ molecules and Cl₂ molecules.", "In a crystal of molecules, the gap in r²SCAN+rVV10 was typically 35 to 45% narrower than by G₀W₀ in our tests."], "caution": "Some of these results are doubtful; see the notes after them.", "structure": {"cell": {"a": 4.616, "b": 6.258, "c": 6.675, "alpha": 70.78, "beta": 103.42, "gamma": 94.48}, "sites": [["H", "2i", 0.233, 0.3839, 0.2428], ["Cl", "2i", -0.0031, 0.7505, 0.7512], ["Cl", "2i", 0.3768, 0.8769, 0.253], ["Cl", "2i", 0.377, 0.3737, 0.753]], "relaxed_in": "r²SCAN+rVV10", "before_relaxation": {"source": "a guess, made by putting other elements into another crystal's structure, and relaxing or resizing it with learned potentials", "space_group": "P-1", "cell": {"a": 4.861, "b": 6.741, "c": 10.48, "alpha": 74.97, "beta": 88.24, "gamma": 86.43}, "sites": [["H", "2i", 0.2114, 0.2928, 0.3262], ["Cl", "2i", 0.0007, 0.8114, 0.6828], ["Cl", "2i", 0.2949, 0.7743, 0.3168], ["Cl", "2i", 0.4441, 0.4726, 0.6814]]}}, "values": {"formation_energy_eV_per_atom": -0.413, "energy_above_hull_meV_per_atom": 7, "cohesive_energy_eV_per_atom": 1.98, "band_gap_eV": 2.81, "gap_is_direct": false, "least_direct_gap_eV": 2.89, "density_g_per_cm3": 2.01, "volume_Å3_per_atom": 22.14, "magnetic_order": "none", "dimensions_of_bonding": 0, "is_polar": false, "nearest_neighbours_Å": {"H–Cl": 1.3, "Cl–Cl": 2.02}, "neighbours": {"H": "1 Cl at 1.30 Å, facing 1 Cl at 2.26 Å (Cl–H···Cl 176°)", "Cl1": "1 H at 1.30 Å", "Cl2": "1 Cl at 2.02 Å", "Cl3": "1 Cl at 2.02 Å"}, "lowest_mixture_of_other_formulas": [{"formula": "Cl2", "space_group": "Cmce", "share_of_atoms": 0.5, "formation_energy_eV_per_atom": -0.207, "structure_is_from": "the Materials Project"}, {"formula": "HCl", "space_group": "Cmc2_1", "share_of_atoms": 0.5, "formation_energy_eV_per_atom": -0.632, "structure_is_from": "the Materials Project"}], "energy_above_that_mixture_meV_per_atom": 7}, "notes_on_the_results": {"notes": ["DFT reaches this structure both by itself and after a learned potential has taken the relaxation's first steps. No distortion of lower symmetry was looked for, except any that an order of spins or orbitals brings, so the crystal may be unstable against one.", "The crystal's relaxation moved far from the starting structure.", "The strongest bonds, judged by their lengths, form separate HCl and Cl₂ groups, and the shortest contact between those is H–Cl at 2.26 Å. Between atoms other than H it is Cl–Cl at 3.00 Å.", "No moments survive from a start with parallel spins.", "The band gap is indirect, from the zone-boundary point k = (0.5, 0, 0) to the zone-boundary point k = (0, 0.5, 0.5). The least direct gap lies at the zone-boundary point k = (0, 0.5, 0.5). Here k is in the reciprocal axes of the conventional cell."]}, "run_times": {"relaxation_and_ground_state": ["The learned potential PET-MAD, first guess at the structure, which DFT may not use (8 atoms): 8 s on 4 vCPUs (AMD EPYC).", "r²SCAN+rVV10 single point, 2 runs (8 atoms, spin-polarised): 14 s (36 k-points) and 16 s (32 k-points) on 4 vCPUs (Intel Xeon).", "r²SCAN+rVV10 relaxation, 5 runs (8 atoms): from 9 s (210 k-points, 2 steps) to 15 s (32 k-points, 17 steps) on 16 vCPUs (Intel Xeon), summing to 55 s.", "r²SCAN+rVV10 single point with band energies (8 atoms, 60 k-points, bands at 216 k-points): 7 s on 16 vCPUs (Intel Xeon).", "r²SCAN+rVV10 single point with band energies (8 atoms, 60 k-points, bands at 45 k-points): 13 s on 4 vCPUs (Intel Xeon).", "Together these used 20 vCPU-minutes."]}}